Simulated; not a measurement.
{"step": "Ti(CH3)CpCl2* + H* → TiCpCl2* + CH4*", "abbreviations": {"Cp": "cyclopentadienyl, C5H5"}, "face": "γ-TiAl(110)", "about": "Part of a network of reactions for the thermal atomic layer deposition of TiAl on itself. The slab was cut from the crystal at rev-vdW-DF2's lattice (a = 2.808, c = 4.064 Å), and is 8.4 Å thick, with its lowest 57% of atoms held and Al outermost. Its indices are those of the usual four-atom cell, whose a is √2 times that one. In rev-vdW-DF2 it had the lowest surface energy, by only 1 to 3%, of 8 endings of 5 low-index faces that aren't polar, each in its smallest cell, at chemical potentials midway between those of the film's equilibria with its two neighbouring solids. In rev-vdW-DF2's tests of this slab with Cl, CO and an adatom, a finer k-mesh than the energies' moved an energy of adsorption by up to 0.02 eV (1.3%), a wider cell (where the site was the same) by 0.02 eV (1.4%), and more held layers by 0.09 eV (6.0%), where the percentages are of those energies' mean size. The film is taken to be this form of the crystal, though it may grow in another, or be amorphous. The clean slab has no moment in rev-vdW-DF2, but r²SCAN+rVV10 has a magnetic state that is 5 meV an atom lower, which isn't used.", "method": "Plane-wave PAW DFT in our DFT code. rev-vdW-DF2 made the structures and vibrations, from starts that learned potentials proposed, and r²SCAN+rVV10, optB88-vdW and RPBE are single points on those structures. optB88-vdW is close kin to rev-vdW-DF2, so their agreement shows little, and RPBE has no dispersion, so it binds large fragments too weakly. A star marks what is adsorbed. Each fragment is alone in its cell on a clean face, where a film that grows is crowded and rough. Energies are electronic, with no zero-point energy unless they say so. The slab is Al48Ti36, with its lowest 48 atoms held, in a cell of 1.37 nm² by 27.5 Å, with a dipole correction. Its k-mesh is 2×2 shifted for structures and 3×3 for energies, which are extrapolated from a Gaussian smearing of 0.2 eV. Each energy had a search for lower electronic states. rev-vdW-DF2's also tested for a magnet, and the other methods have spin only where it found one. Wavenumbers are with the slab held still, so by the reduced mass the stretch of a bond to one of its atoms is too low, by up to about half where that atom is much the lighter. Reactants and products are each at their lowest found, and apart, from runs that aren't among those timed here. Atoms count as bonded within 1.22 times the sum of their covalent radii plus 0.1 Å, and hollows of different stacking aren't told apart.", "search": "The learned potential PET-MAD began 18 scans and 40 guesses with the bonds half made, and refined the lowest, which it also tried at 24 other places. Another learned potential climbed from 32 copies of the lowest tops. A second search began from a low pose of Ti(CH3)CpCl2* that DFT had relaxed. DFT tried 3 of the lowest paths, and a lower one may exist. Moves between sites and conformers are taken to be faster than the step. One calculator jumped between all these structures, which is the likely cause of any warning on its trajectory's energy.", "known_errors": ["Against 15 barriers of small molecules on Ru, Rh, Ir and NiAl, derived from measurements (three are those of functionals that match molecular beams, one of them RPBE), the mean absolute error was 0.41 eV (46% of the mean size) in rev-vdW-DF2, 0.50 (55%) in r²SCAN+rVV10, 0.35 (39%) in optB88-vdW and 0.16 (18%) in RPBE. On average rev-vdW-DF2 put the 7 from the gas 0.56 eV (77%) too low, the 5 splittings on the surface 0.29 eV (31%) too low and the 3 recombinations 0.28 eV (22%) too high. In rev-vdW-DF2, 29 differences between them of over 0.2 eV (0.87 on average) were 58% off, and 86% had the right sign. So rev-vdW-DF2 missed our pass mark (0.2 eV and 25%, with differences under 50% off and 85% right in sign). RPBE met it. Trends between faces are barely tested. No measured case had a halogen, a precursor or a large ligand, or was on Mo or a silicide.", "In all 26 whole reactions that were checked against tabulated enthalpies (of metal halides, carbonyls and RuO₄), all four methods put the way from the gaseous precursor to the film too far uphill, by a mean 1.6 to 1.9 eV a molecule (47% to 57% of the mean size). Their spread doesn't show this error, and how it's shared among the steps is unknown.", "A random 162 steps were searched again on PET-MAD alone, about three times as hard and from another seed. In rev-vdW-DF2 its top was over 0.1 eV lower (about 14% of a typical barrier) in 24, and that much higher in 11. Only 10 of the lower ones were converged saddles that lead to the products, and those were at most 0.5 eV lower.", "As a test of the program alone, VASP made r²SCAN+rVV10 single points on the same structures for 1099 steps of smaller fragments without spin. Its barriers differed from our DFT code's by a mean 0.004 eV (0.6% of their mean size), and by at most 0.03."], "outcome": "The top is a saddle that was converged on DFT's forces, with a negative curvature along its mode. DFT relaxations from its two sides gave the structures before and after it. Those could stop at 0.05 eV/Å, so either may be a shelf and no true minimum.", "top_above_the_reactants_eV": {"rev-vdW-DF2": 1.48, "r²SCAN+rVV10": 1.59, "optB88-vdW": 1.44, "RPBE": 1.25, "range": "0.34 eV, 24% of their mean size (0.15 eV without RPBE)"}, "reaction_energy_eV": {"rev-vdW-DF2": -0.69, "r²SCAN+rVV10": -0.66, "optB88-vdW": -0.69, "RPBE": -1.27, "range": "0.61 eV, 74% of their mean size (0.03 eV without RPBE)", "signs": "agree"}, "rates": {"about": "By transition-state theory, at kT/h over the highest in free energy of the top and the two sides, with no tunnelling, diffusion or count of equivalent paths. Where two fragments meet, a constant is per site, and is to be multiplied by both coverages. The adsorbate's atoms vibrate harmonically on a rigid slab, with imaginary modes and those under 50 cm⁻¹ raised to that, which understates the entropy of what is loosely bound.", "°C": [200, 300, 400], "forward": {"rev-vdW-DF2_zero_point_change_to_the_top_eV": 0.07, "rev-vdW-DF2_prefactor_over_the_top_at_300_°C_per_s": "3.2e+13", "log10_rate_constant_per_s": {"rev-vdW-DF2": [-2.9, -0.1, 2.0], "r²SCAN+rVV10": [-4.2, -1.1, 1.1], "optB88-vdW": [-2.6, 0.2, 2.2], "RPBE": [-0.6, 1.9, 3.6], "range": [3.6, 3.0, 2.5], "range_without_RPBE": [1.6, 1.3, 1.1]}}, "backward": {"rev-vdW-DF2_zero_point_change_to_the_top_eV": -0.08, "rev-vdW-DF2_prefactor_over_the_top_at_300_°C_per_s": "2.0e+10", "log10_rate_constant_per_s": {"rev-vdW-DF2": [-11.8, -8.0, -5.3], "r²SCAN+rVV10": [-12.8, -8.8, -6.0], "optB88-vdW": [-11.4, -7.7, -5.1], "RPBE": [-15.7, -11.2, -8.0], "range": [4.3, 3.5, 2.9], "range_without_RPBE": [1.4, 1.1, 0.9]}}}, "in_rev-vdW-DF2": {"apart": {"Ti(CH3)CpCl2*": "Ti to 4 Al and 1 Ti; C to 1 Al (×2); Cl to 1 Al (×2)", "H*": "H to 1 Al and 2 Ti", "TiCpCl2*": "Ti to 4 Al and 1 Ti; Cl to 1 Al (×2)", "CH4*": "no bond to the slab"}, "along_the_path": {"before": {"eV_against_the_top_on_the_structures_mesh": -0.43, "parting_Ti1–C2_Å": 2.1, "forming_C2–H18_Å": 2.75, "bonded": "Ti to 1 Al; Cl to 1 Al (×2); H to 1 Al"}, "top": {"eV_against_the_top_on_the_structures_mesh": 0.0, "parting_Ti1–C2_Å": 2.38, "forming_C2–H18_Å": 1.6, "bonded": "Ti to 2 Al; Cl to 1 Al (×2); H to 1 Al"}, "after": {"eV_against_the_top_on_the_structures_mesh": -1.49, "parting_Ti1–C2_Å": 5.36, "forming_C2–H18_Å": 1.1, "bonded": "Ti to 2 Al; Cl to 1 Al (×2)"}}, "at_the_top": {"bonds_to_the_slab_Å": {"Ti1–Al(s)": [2.85, 3.19], "Cl16–Al(s)": [2.33], "Cl17–Al(s)": [2.34], "H18–Al(s)": [1.82]}, "own_bonds_Å": {"Ti1–C2": 2.38, "Ti1–C6": 2.37, "Ti1–C8": 2.42, "C6–C8": 1.42, "Ti1–C10": 2.46, "C8–C10": 1.42, "Ti1–C12": 2.43, "C10–C12": 1.42, "Ti1–C14": 2.38, "C6–C14": 1.42, "C12–C14": 1.42, "Ti1–Cl16": 2.6, "Ti1–Cl17": 2.59, "Ti1–H18": 1.77}, "bader_charge_e": -1.25, "bader_charges_e": {"Ti1": 1.5, "C2": -0.25, "C6": -0.12, "C8": -0.13, "C10": -0.21, "C12": -0.13, "C14": -0.12, "Cl16": -0.79, "Cl17": -0.79}, "work_function_eV": {"clean": 4.29, "with_it": 4.12}, "largest_move_of_a_slab_atom_Å": 0.12, "wavenumbers_cm-1": "645i 48i 41 44 61 81 94 130 141 154 159 179 228 231 265 275 276 296 347 400 587 588 649 800 809 810 826 837 890 894 908 949 996 1010 1046 1060 1126 1175 1244 1362 1366 1401 1419 1424 1428 1574 2952 3038 3056 3057 3133 3138 3145 3154", "structure_Å": "Ti1 0.00 0.00 2.28; C2 2.12 -0.02 3.38; H3 1.74 -0.09 4.41; H4 2.69 0.91 3.27; H5 2.76 -0.89 3.18; C6 -0.78 0.70 4.40; H7 -0.12 1.34 4.98; C8 -1.76 1.15 3.48; H9 -1.99 2.19 3.24; C10 -2.38 0.01 2.90; H11 -3.29 0.02 2.29; C12 -1.78 -1.14 3.47; H13 -2.03 -2.17 3.23; C14 -0.80 -0.71 4.40; H15 -0.15 -1.36 4.97; Cl16 0.72 2.50 2.24; Cl17 0.71 -2.50 2.24; H18 1.72 0.00 1.83; Al(s) -2.31 -0.01 0.07; Al(s) 1.73 -0.01 0.01; Al(s) 1.63 2.82 0.12; Al(s) 1.63 -2.83 0.12"}}, "doubts": ["Some of these results are doubtful; see the notes after them."], "notes_on_the_results": {"doubts": ["TiCpCl2* has a moment, but r²SCAN+rVV10 would make the whole slab a magnet. So that method ran without spin, and its energy includes rev-vdW-DF2's change with spin, of -0.02 eV.", "TiCpCl2* has a moment in RPBE that differs from rev-vdW-DF2's by over 2 μB, so that energy may include the slab's own magnetism."]}, "run_times": ["a search for a fragment's poses with the learned potential PET-MAD (101 atoms): 1,279 s on 16 vCPUs (Intel Xeon).", "a search for a step's saddles with the learned potential PET-MAD, 2 runs (102 atoms): 2,765 to 4,745 s each on 16 vCPUs (Intel Xeon).", "rev-vdW-DF2 search for a saddle and its ends in our DFT code, with the learned potential PET-MAD choosing the steps, 2 runs (102 atoms): 1,645 to 3,291 s each on 16 vCPUs (AMD EPYC, Intel Xeon).", "rev-vdW-DF2 relaxation of a slab in our DFT code (84 atoms): 24 s on 16 vCPUs (AMD EPYC).", "rev-vdW-DF2 single point on a slab in our DFT code, with a search for lower electronic states, 3 runs (84 to 102 atoms): 22 to 2,093 s each on 16 vCPUs (AMD EPYC, Intel Xeon).", "r²SCAN+rVV10 single point on a slab in our DFT code, with a search for lower electronic states, 2 runs (84 to 102 atoms): 122 to 164 s each on 16 vCPUs (AMD EPYC).", "optB88-vdW single point on a slab in our DFT code, with a search for lower electronic states, 2 runs (84 to 102 atoms): 37 to 59 s each on 16 vCPUs (AMD EPYC).", "RPBE single point on a slab in our DFT code, with a search for lower electronic states, 2 runs (84 to 102 atoms): 27 to 40 s each on 16 vCPUs (AMD EPYC).", "searches for saddles and their ends with a learned potential, and not DFT (102 atoms): 12 s on one shared H100.", "rev-vdW-DF2 force constants of an adsorbate by finite differences in our DFT code, 3 runs (102 atoms): 520 to 670 s each on 16 vCPUs (AMD EPYC, Intel Xeon)."]}